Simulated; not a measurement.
{"formula": "Cs5KI6", "space_group": "C2/m", "property": "electric field gradients and quadrupole couplings", "method": {"name": "r²SCAN+rVV10", "program": "dft", "known_error": "In our tests on 74 crystals, 83 quadrupole couplings of various elements lay typically 10% from the measured ones, and within 25% four times in five, though small ones can be far off."}, "notes": ["The gradients are for atoms at rest. Vzz is the tensor's principal value of largest size. A coupling is the size of eQVzz/h, for the isotope's tabulated quadrupole moment Q (Stone, IAEA, INDC(NDS)-0833, 2021). A site's number counts its element's sites in the structure's order.", "Spin–orbit coupling is left out, which can move the gradients at and beside I. In our tests it moved some heavy elements' by next to nothing, and Bi's in Bi₂Se₃ by over half.", "The remaining notes are on the crystal's structure and ground state.", "The gap of a halide in r²SCAN+rVV10 is typically 25 to 35% too narrow, by our tests.", "With spin–orbit coupling a gap in r²SCAN+rVV10 is usually too narrow, so it needn't be nearer the real one than the gap without."], "values": {"sites": {"Cs1": {"Vzz_1e21_V_per_m2": -2.98, "asymmetry": 0.61, "isotope": "133Cs", "quadrupole_coupling_size_MHz": 0.247, "highest_NQR_line_MHz": 0.051}, "Cs2": {"Vzz_1e21_V_per_m2": -1.56, "asymmetry": 0.57, "isotope": "133Cs", "quadrupole_coupling_size_MHz": 0.13, "highest_NQR_line_MHz": 0.027}, "Cs3": {"Vzz_1e21_V_per_m2": 1.52, "asymmetry": 0.2, "isotope": "133Cs", "quadrupole_coupling_size_MHz": 0.126, "highest_NQR_line_MHz": 0.027}, "K": {"Vzz_1e21_V_per_m2": 0.103, "asymmetry": 0.28, "isotope": "39K", "quadrupole_coupling_size_MHz": 0.15, "highest_NQR_line_MHz": 0.076}, "I1": {"Vzz_1e21_V_per_m2": 2.52, "asymmetry": 0.54, "Vzz_axis": "along its bonds to Cs and K", "isotope": "127I", "quadrupole_coupling_size_MHz": 41.9, "highest_NQR_line_MHz": 12.0}, "I2": {"Vzz_1e21_V_per_m2": 2.48, "asymmetry": 0.37, "Vzz_axis": "along its bonds to Cs and K", "isotope": "127I", "quadrupole_coupling_size_MHz": 41.3, "highest_NQR_line_MHz": 12.1}}}, "structure": {"cell": {"a": 9.279, "b": 16.047, "c": 9.26, "beta": 109.55}, "sites": [["Cs", "2a", 0, 0, 0], ["Cs", "4g", 0, 0.3277, 0], ["Cs", "4h", 0, 0.1648, 0.5], ["K", "2d", 0, 0.5, 0.5], ["I", "4i", 0.2653, 0, 0.7452], ["I", "8j", 0.2375, 0.3412, 0.7386]], "relaxed_in": "r²SCAN+rVV10", "starting_structure": "a calculated one from the Alexandria database"}, "ground_state": {"method": "r²SCAN+rVV10", "program": "dft", "energy_above_hull_meV_per_atom": 41, "magnetic_order": "none"}, "notes_on_the_results": {"notes": ["By Löwdin's projections, I1's p orbital along the axis of Vzz holds 1.84 electrons, and the two across it 1.81 each on average; I2's p orbital along the axis of Vzz holds 1.84 electrons, and the two across it 1.81 each on average. These counts move charge from anions to cations, so they compare only between sites with like neighbours, and to about 0.03 electron. In our tests an imbalance of under 0.2 electron followed the gradient poorly."]}, "run_times": {"this_property": ["r²SCAN+rVV10 single point with electric field gradients (12 atoms, 4×4×4 k-mesh): 23 s on 16 vCPUs (Intel Xeon).", "r²SCAN+rVV10 single point (12 atoms, 4×4×4 k-mesh): 24 s on 16 vCPUs (Intel Xeon).", "Together these used 13 vCPU-minutes."]}}